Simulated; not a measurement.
{"formula": "MgZr3Ir4", "space_group": "R-3m", "property": "Bader charges", "method": {"name": "r²SCAN, with Bader's analysis of the density", "program": "our DFT code", "known_error": "In our tests on over 100 crystals, our DFT code's and VASP's mean charges of an element differed by 0.01 e in the median, and by about 0.3 e at most, in perchlorates, where our DFT code's match a calculation with all the electrons."}, "notes": ["Sites are numbered by element in the order of the structure's list, and are given only where an element's atoms differ by 0.05 e or more.", "A Bader charge is not an oxidation state: in a salt it's usually smaller, and in an alloy it also counts how the atoms share the space.", "Our own script averages the atoms' charges, and gives any maximum of the density on a bond between two like atoms of a non-metal or metalloid to those atoms.", "Electrons between the atoms, as in an electride, count as an atom's unless the density has a maximum there.", "The values leave out spin–orbit coupling.", "The remaining notes are on the crystal's structure and ground state.", "The magnetic orders were compared without spin–orbit coupling, which is strong on Ir, and can change which is lowest."], "caution": "The crystal's structure or ground state is in some doubt; see the notes after the results.", "values": {"mean_charges_e": {"Mg": 1.61, "Zr": 1.79, "Ir": -1.75}, "charges_of_unlike_sites_e": {"Ir1": -1.6, "Ir2": -1.89}, "mean_basin_volumes_Å3": {"Mg": 5.4, "Zr": 12.2, "Ir": 24.2}}, "structure": {"cell": {"a": 4.613, "c": 22.576}, "sites": [["Mg", "3a", 0, 0, 0], ["Zr", "3b", 0, 0, 0.5], ["Zr", "6c", 0, 0, 0.2553], ["Ir", "6c", 0, 0, 0.1286], ["Ir", "6c", 0, 0, 0.3789]], "relaxed_in": "r²SCAN", "starting_structure": "a calculated one from the Alexandria database"}, "ground_state": {"method": "r²SCAN", "program": "our DFT code", "energy_above_hull_meV_per_atom": 66, "magnetic_order": "ferromagnetic", "kind_of_order_is_decided_in_this_method": false}, "notes_on_the_results": {"notes": ["The remaining notes are on the crystal's structure and ground state.", "The magnetic order is undecided, since the lowest states are too close to rank with confidence. DFT often gives a metal weak moments that the real one lacks, so this one's may not be real."]}, "run_times": {"this_property": ["Our DFT code, r²SCAN single point with Bader charges (8 atoms, 864 k-points, spin-polarised): 19 s on 16 vCPUs (AMD EPYC)."]}}